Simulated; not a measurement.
{"formula": "La4RuRh", "space_group": "P2_1/c", "property": "Mössbauer parameters", "of": {"nucleus": "99Ru"}, "method": {"name": "r²SCAN", "program": "dft", "known_error": "In our tests its isomer shifts missed 11 measured ones by 0.06 mm/s on average, of a range of 1.9."}, "notes": ["The parameters are for atoms at rest. Velocities are for the γ ray of 89.4 keV. The coupling is eQVzz, for the excited level's tabulated quadrupole moment Q of +231 mb (Stone, IAEA, INDC(NDS)-0833, 2021).", "The isomer shift is against Ru metal, from the density at the nucleus by a straight line that is fitted to the measured shifts of 11 sites. Four of those are complex ions, which we calculated in salts of our own choice. We haven't compared this nucleus's calculated couplings with measured ones."], "structure": {"cell": {"a": 8.013, "b": 6.721, "c": 8.019, "beta": 115.36}, "sites": [["La", "4e", 0.1589, 0.2245, 0.3326], ["La", "4e", 0.3356, 0.7112, 0.6549], ["Ru", "2a", 0, 0, 0], ["Rh", "2d", 0.5, 0, 0.5]], "relaxed_in": "r²SCAN", "starting_structure": "a calculated one from the Alexandria database"}, "values": {"sites": {"Ru": {"isomer_shift_mm_per_s": 0.41, "quadrupole_coupling_mm_per_s": 0.19, "Vzz_1e21_V_per_m2": 2.51, "asymmetry": 0.41, "Vzz_axis": "at 28° to its shortest bond (to La)"}}}, "ground_state": {"method": "r²SCAN", "program": "dft", "energy_above_hull_meV_per_atom": 19, "magnetic_order": "none"}, "notes_on_the_results": {"notes": ["By Löwdin's projections, Ru's d orbitals hold 7.58 electrons, and dxy + dx²−y² − (dxz + dyz)/2 − dz² is −0.02, with z along the axis of Vzz. These counts move charge from anions to cations, so they compare only between sites with like neighbours, and to about 0.03 electron. A positive imbalance makes Vzz more positive, but uneven p orbitals, which aren't counted, often outweigh it."]}, "run_times": {"this_property": ["r²SCAN single point with electric field gradients, 2 runs (12 atoms): 18 s (240 k-points) and 31 s (504 k-points) on 16 vCPUs (AMD EPYC).", "r²SCAN single point (12 atoms, 240 k-points): 32 s on 16 vCPUs (AMD EPYC).", "Together these used 22 vCPU-minutes."]}}